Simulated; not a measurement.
{"formula": "MnGa2Br4Cl4", "space_group": "C2/m", "property": "refractive index and optical absorption", "method": {"name": "r²SCAN+U+rVV10 by independent particles, moved to HSE06's gap, without excitons, local fields, phonons or spin–orbit coupling", "program": "dft", "known_error": "We have no test on magnets, and in our tests on 54 other crystals with direct gaps over 1.2 eV, it missed the refractive index measured below the gap by 3% on average."}, "notes": ["In a magnet one shift for all transitions is crude, and those within an ion's own shell, which colour many such crystals, are missing. Local fields would lower the index and the absorption most for light polarised perpendicular to its chains.", "The onsets share the error of HSE06's gap. We have no test on such salts of divalent manganese, and in our tests on ten ionic halides without moments, to which it gave 4 to 6 eV, HSE06 was 1.1 to 2.6 eV narrower than the measured band gap.", "The remaining notes are on the crystal's structure and ground state.", "In our tests on five chlorides and bromides, the gap in r²SCAN with a U was up to 1.5 eV too narrow.", "r²SCAN+U+rVV10 can choose the wrong magnetic order, or give one to a crystal that really has none."], "caution": "The crystal's structure or ground state is in some doubt; see the notes after the results.", "values": {"refractive_index_at_long_wavelengths": 1.82, "electronic_permittivity": 3.33, "refractive_index_at_589_nm": 1.86, "refractive_index_at_589_nm_by_polarisation": {"at 46° from c": 1.83, "along b": 1.86, "at 40° from a": 1.89}, "birefringence_at_long_wavelengths": 0.061, "birefringence_at_589_nm": 0.066, "abbe_number": 33, "onset_of_direct_absorption_at_1_per_μm_eV": 4.81, "onset_above_band_gap_eV": 0.58, "onset_of_direct_absorption_at_10_per_μm_eV": 5.42, "direct_absorption_at_589_nm_per_μm": 0, "efficiency_of_an_ideal_solar_cell_0.5_μm_thick_by_direct_absorption_percent": 0.0}, "structure": {"cell": {"a": 12.975, "b": 7.748, "c": 6.179, "beta": 96.04}, "sites": [["Mn", "2a", 0, 0, 0], ["Ga", "4i", 0.1815, 0, 0.6304], ["Br", "8j", 0.0928, 0.2357, 0.7664], ["Cl", "4i", 0.1658, 0, 0.2699], ["Cl", "4i", 0.3443, 0, 0.7304]], "relaxed_in": "r²SCAN+U+rVV10 (U = 1.7 eV on Mn)", "starting_structure": "a calculated one from the Open Quantum Materials Database"}, "ground_state": {"method": "r²SCAN+U+rVV10", "program": "dft", "energy_above_hull_meV_per_atom": 5, "magnetic_order": "antiferromagnetic"}, "notes_on_the_results": {"notes": ["Every transition is moved up by 0.78 eV, which makes the least direct gap 4.22 eV, as in HSE06. That is also its band gap.", "The transition across r²SCAN+U+rVV10's least direct gap is forbidden or nearly so: its Kane energy 2|p|²/m is under 0.01 eV. The first transition at that point whose mean Kane energy is 1 eV or more lies 0.55 eV higher.", "Direct absorption that is under 1 per μm, but can still matter in a thick piece, begins at the least direct gap of 4.22 eV.", "Some polarisation reaches 1 per μm at 4.77 eV, and at 5.11 eV all of them do, a spread of 0.34 eV. The first polarisation lies at 29° from c and the last at 22° from a, 89° apart.", "Up to 11 eV, the mean ε₂, smoothed by 0.1 eV, has a peak of 4.7 at 9.0 eV.", "The remaining notes are on the crystal's structure and ground state.", "The crystal's relaxation moved far from the starting structure."]}, "run_times": {"this_property": ["HSE06 single point with band energies (22 atoms, 12 k-points, bands at 4 k-points, spin-polarised): 60 s on 16 vCPUs (Intel Xeon).", "r²SCAN+U+rVV10 single point with independent-particle optics (22 atoms, 72 k-points, 217 bands, k·p interpolation between the k-points, spin-polarised): 5.4 min on 16 vCPUs (Intel Xeon).", "r²SCAN+U+rVV10 single point with independent-particle optics (22 atoms, 72 k-points, 1 k-point for the optics, 57 empty bands, spin-polarised): 96 s on 16 vCPUs (Intel Xeon).", "Together these used 2.1 vCPU-hours."]}}